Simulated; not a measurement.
{"formula": "Mg4ZnO5", "space_group": "C2/m", "property": "effective masses", "method": {"name": "r²SCAN without spin–orbit coupling or phonons, as the bare bands' conductivity masses, averaged over each edge's carriers at 300 K", "program": "The DFT code and BoltzTraP2 26.3.1", "known_error": "In our tests against HSE06 with spin–orbit coupling, r²SCAN's mean masses were 8% off for the electrons of 12 semiconductors and 13% off for the holes of nine, which were mostly too light."}, "notes": ["A carrier's mass is the harmonic mean over directions.", "The distance to the next band is the least at one k-point, among the states within 0.1 eV of the edge.", "Coordinates of k are in the reciprocal axes of the conventional cell.", "The remaining notes are on the crystal's structure and ground state.", "The gap in r²SCAN is typically 20 to 30% too narrow, by our tests."], "structure": {"cell": {"a": 9.89, "b": 2.984, "c": 7.304, "beta": 119.53}, "sites": [["Mg", "4i", 0.2017, 0, 0.7996], ["Mg", "4i", 0.4016, 0, 0.602], ["Zn", "2a", 0, 0, 0], ["O", "2c", 0, 0, 0.5], ["O", "4i", 0.2013, 0, 0.303], ["O", "4i", 0.3974, 0, 0.1022]], "relaxed_in": "r²SCAN", "starting_structure": "a calculated one from the Alexandria database"}, "values": {"electron_mass_mₑ": 0.36, "electron_masses_by_direction_mₑ": {"along b": 0.36, "at 7° from the normal to the ab plane": 0.36, "at 7° from a": 0.36}, "electron_density_of_states_mass_mₑ": 0.35, "effective_density_of_conduction_states_at_300_K_per_cm3": 5.3e+18, "conduction_bottom_at": "Γ", "distance_to_the_next_conduction_band_eV": 4.15, "hole_mass_mₑ": 1.8, "hole_masses_by_direction_mₑ": {"along b": 0.94, "at 19° from the normal to the bc plane": 3.0, "at 19° from c": 3.7}, "hole_density_of_states_mass_mₑ": 3.2, "effective_density_of_valence_states_at_300_K_per_cm3": 1.4e+20, "valence_top_at": "zone-boundary point k = (1, 0, −0.5)", "distance_to_the_next_valence_band_eV": 0.03}, "ground_state": {"method": "r²SCAN", "program": "dft", "energy_above_hull_meV_per_atom": 18, "magnetic_order": "none"}, "run_times": {"this_property": ["r²SCAN single point with band energies (10 atoms, 108 k-points, bands at 148 k-points): 10 s on 4 vCPUs (AMD EPYC).", "r²SCAN single point with band energies, 4 runs (10 atoms, 108 k-points): from 5 s (bands at 256 k-points) to 11 s (bands at 320 k-points) on 16 vCPUs, summing to 29 s.", "BoltzTraP2, band interpolation and Boltzmann transport (10 atoms, 5 bands, 661 irreducible k-points): 12 s on 4 vCPUs (Intel Xeon).", "Together these used 9.2 vCPU-minutes."]}}